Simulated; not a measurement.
{"formula": "Na2Ga2GeS6", "space_group": "Fdd2", "property": "orbital make-up of the electronic states", "method": {"name": "r²SCAN, with Löwdin's projections of the states", "program": "our DFT code", "known_error": "In our tests on 61 crystals, our DFT code and VASP agreed within 0.05 eV on a centre and 1 point on a share nine times in ten, but another choice of orbitals often changes a share by 10 to 60% of itself, and typically moves a centre by 0.1 eV, or by 0.3 for an early metal's d and 0.7 for a metal's p."}, "notes": ["Our DFT code projects the states on free atoms' orbitals, made orthogonal by Löwdin's method, and our own script averages over energy, so counts and shares are approximate.", "A shell's centre is the mean energy of the middle 80% of its filled states, over all its element's atoms, and its marks are the means around their 10% and 90% points. Its count includes its share of the bonds, so a formally empty shell has one too.", "Energies are from the valence-band top, and states are counted down to −17 eV. A shell may have gaps between its marks, so its centre is a mean and needn't be a level. Weight in a distant band can pull a mark far out, and the centre too.", "The shares of the highest filled and the lowest empty state are means over any states that are degenerate with them. Those within 0.3 eV can differ, since a flatter band nearby can outweigh that state.", "The rest of the states lies in shells that aren't named, such as most elements' outer s, or in no orbital, as between the atoms. At the lowest empty state it is so large that the named shells are a poor description. Most metals' empty p shells aren't projected on, so their neighbours' counts and shares take in part of that weight.", "The remaining notes are on the crystal's structure and ground state.", "The gap in r²SCAN is typically 20 to 30% too narrow, by our tests."], "values": {"filled_shells": {"Ga 4s": {"electrons_per_atom": 1.0, "centre_eV": -7.06, "lower_mark_eV": -12.8, "upper_mark_eV": -3.9}, "Ga 4p": {"electrons_per_atom": 1.7, "centre_eV": null, "lower_mark_eV": null, "upper_mark_eV": -1.5}, "Ge 4s": {"electrons_per_atom": 1.2, "centre_eV": -9.64, "lower_mark_eV": -13.9, "upper_mark_eV": -6.4}, "Ge 4p": {"electrons_per_atom": 2.1, "centre_eV": null, "lower_mark_eV": null, "upper_mark_eV": -2.4}, "S 3p": {"electrons_per_atom": 4.7, "centre_eV": -1.82, "lower_mark_eV": -4.8, "upper_mark_eV": -0.3}}, "shares_within_0.3_eV_of_the_valence_band_top_percent": {"S 3p": 97, "Ga 4p": 1, "the rest": 2}, "shares_within_0.3_eV_of_the_conduction_band_bottom_percent": {"S 3p": 46, "Ge 4s": 31, "Ga 4p": 6, "Ga 4s": 1, "Ge 4p": 1, "the rest": 15}, "shares_of_the_highest_filled_state_percent": {"S 3p": 97, "Ga 4p": 1, "the rest": 2}, "shares_of_the_lowest_empty_state_percent": {"S 3p": 23, "Ge 4s": 15, "Ga 4s": 12, "the rest": 49}}, "structure": {"cell": {"a": 12.588, "b": 22.667, "c": 7.322}, "sites": [["Na", "16b", 0.0834, 0.2049, 0], ["Ga", "16b", 0.1092, 0.1171, 0.538], ["Ge", "8a", 0, 0, 0.2536], ["S", "16b", 0.0502, 0.4251, 0.5806], ["S", "16b", 0.0643, 0.3612, 0.0689], ["S", "16b", 0.1109, 0.2735, 0.6763]], "relaxed_in": "r²SCAN", "starting_structure": "a measured one from the Crystallography Open Database"}, "ground_state": {"method": "r²SCAN", "program": "our DFT code", "energy_above_hull_meV_per_atom": 0, "magnetic_order": "none"}, "notes_on_the_results": {"notes": ["Part of Ga 4p lies far down, among the s bands, which pull its lower mark down to −12.4 eV, and can pull its centre too, which comes out at −5.53 eV, so neither is given as a value.", "Part of Ge 4p lies far down, among the s bands, which pull its lower mark down to −12.3 eV, and can pull its centre too, which comes out at −5.94 eV, so neither is given as a value."]}, "run_times": {"this_property": ["Our DFT code, r²SCAN single point with density of states (22 atoms, 4×4×4 k-mesh, 9×9×9 k-mesh for the density of states): 1.8 min on 16 vCPUs (AMD EPYC)."]}}